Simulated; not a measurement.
{"formula": "NaSr3RuO6", "space_group": "R-3c", "property": "Mössbauer parameters", "of": {"nucleus": "99Ru"}, "method": {"name": "r²SCAN", "program": "dft", "known_error": "In our tests its isomer shifts missed 11 measured ones by 0.06 mm/s on average, of a range of 1.9."}, "notes": ["The parameters are for atoms at rest. Velocities are for the γ ray of 89.4 keV. The coupling is eQVzz, for the excited level's tabulated quadrupole moment Q of +231 mb (Stone, IAEA, INDC(NDS)-0833, 2021).", "The hyperfine field rests on the calculated magnetic order, leaves out its orbital and dipolar parts, which can be as large, and isn't given as a value. In our tests on two oxides, with parallel spins, it was 0.9 and 2.9 times the measured one.", "The isomer shift is against Ru metal, from the density at the nucleus by a straight line that is fitted to the measured shifts of 11 sites. Four of those are complex ions, which we calculated in salts of our own choice. We haven't compared this nucleus's calculated couplings with measured ones.", "The gradients are those of the magnetic state, whose order, uneven filling of the orbitals or slight distortion can give a site a gradient or an asymmetry that the structure's symmetry forbids.", "The gradient at Ru depends on how its open d shell is filled, which spin–orbit coupling, left out here, can change. In our tests on four salts of Fe with nearly degenerate d orbitals, the splittings were mostly 1.6 to 3 times too large.", "The remaining notes are on the crystal's structure and ground state.", "r²SCAN can choose the wrong magnetic order, or give one to a crystal that really has none."], "caution": "The crystal's structure or ground state is in some doubt; see the notes after the results.", "structure": {"cell": {"a": 9.632, "c": 11.511}, "sites": [["Na", "6a", 0, 0, 0.25], ["Sr", "18e", 0.3581, 0, 0.25], ["Ru", "6b", 0, 0, 0], ["O", "36f", 0.0229, 0.1774, 0.4005]], "relaxed_in": "r²SCAN", "starting_structure": "a measured one from the Crystallography Open Database"}, "values": {"sites": {"Ru": {"isomer_shift_mm_per_s": 0.06, "quadrupole_coupling_mm_per_s": 0.0, "Vzz_1e21_V_per_m2": -0.061, "asymmetry": 0, "Vzz_axis": "along c", "contact_hyperfine_field_T": null}}}, "ground_state": {"method": "r²SCAN", "program": "dft", "energy_above_hull_meV_per_atom": 0, "magnetic_order": "antiferromagnetic"}, "notes_on_the_results": {"notes": ["At Ru the calculation gives a contact hyperfine field of size 47.8 T.", "By Löwdin's projections, Ru's d orbitals hold 6.01 electrons, and dxy + dx²−y² − (dxz + dyz)/2 − dz² is +0.01, with z along the axis of Vzz. These counts move charge from anions to cations, so they compare only between sites with like neighbours, and to about 0.03 electron. A positive imbalance makes Vzz more positive, but uneven p orbitals, which aren't counted, often outweigh it.", "The remaining notes are on the crystal's structure and ground state.", "Without a U, the gap in r²SCAN of a compound with moments on an open d shell can be several times too narrow.", "The ground state leaves out spin–orbit coupling, which is strong on Ru, and can change or remove the moments, and with them the order and any gap."]}, "run_times": {"this_property": ["r²SCAN single point with electric field gradients (22 atoms, 128 k-points, spin-polarised): 21 s on 16 vCPUs (AMD EPYC).", "r²SCAN single point (22 atoms, 128 k-points, spin-polarised): 32 s on 16 vCPUs (AMD EPYC).", "Together these used 14 vCPU-minutes."]}}